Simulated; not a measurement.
{"formula": "GaAl4P5", "space_group": "Imm2", "property": "point defect", "of": {"defect": "P vacancy", "site": ["P", "2b", 0, 0.5, 0.7497]}, "method": {"name": "r²SCAN supercell at one k-point, searched from several starting structures in PBEsol, corrected for its size, and set against HSE06's band edges", "program": "VASP 6.6.1, with our DFT code for the band edges and the permittivity, and pydefect 0.10.1 for the correction", "known_error": "Seven anion vacancies' levels were 0.6 eV from measured ones on average; formation energies were 0.5 eV off for Schottky and Frenkel pairs, nearly all in halides, and a like calculation of neutral oxygen vacancies was 0.8 eV off."}, "notes": ["Charges from +3 to −3 were calculated, in a supercell of 50 atoms whose images lie 9.5 Å apart. There, at one mean-value k-point, away from Γ, VASP relaxed 21 defect structures with PBEsol, and then, with r²SCAN, the best at each charge that the defect held. A relaxation stops, often at its first step in the second functional, once it is predicted to gain under 4 meV more in the first or 8 meV in the second, and that gain is counted. One that runs out of steps may have up to 50 meV left. The size correction (after Kumagai and Oba) uses a static permittivity of 9.9. Of three sites it is on the one that is lowest at a charge of +3, by 0.21 and 0.41 eV in PBEsol. Its other charges were started only there, and on another site its levels may differ.", "The remaining notes are on the crystal's structure and ground state.", "The gap in r²SCAN is typically 20 to 30% too narrow, by our tests."], "caution": "Some of these results are doubtful; see the notes after them.", "values": {"host_band_gap_eV": 2.27, "stable_charges": [3, 1, -1], "further_charges_may_be_stable": true, "transition_levels": [{"charges": "+3/+1", "above_valence_band_eV": 0.37, "below_conduction_band_eV": 1.9}, {"charges": "+1/-1", "above_valence_band_eV": 1.63, "below_conduction_band_eV": 0.65}], "formation_energy_with_fermi_level_at_valence_band_top_eV": {"+3": 0.83, "+2": 1.24, "+1": 1.58, "0": 3.22, "-1": 4.83, "-2": 7.38, "-3": 10.03}, "formation_energy_with_fermi_level_in_mid_gap_eV": 2.72, "growth_for_these_energies": {"favours_the_defect": "most", "chemical_potentials_from_elements_at_0_K_eV": {"P": -1.05}, "in_equilibrium_with": ["elemental Ga", "solid AlP from the Materials Project"]}, "opposite_growth": {"chemical_potentials_from_elements_at_0_K_eV": {"P": 0.0}, "in_equilibrium_with": ["elemental P"], "adds_to_formation_energy_eV": 1.05}, "capture_of_a_carrier": {"charge_before": -1, "captures": "hole", "zero_phonon_line_eV": 1.61, "relaxation_energy_eV": 0.46, "mean_phonon_energy_meV": 23, "huang_rhys_factor": 20.5, "classical_barrier_to_nonradiative_capture_eV": 0.71, "emission_peak_if_radiative_eV": 1.15, "emission_width_at_300_K_eV": 0.38}}, "structure": {"cell": {"a": 3.873, "b": 19.354, "c": 5.471}, "sites": [["Ga", "2a", 0, 0, 0], ["Al", "4d", 0, 0.1998, 0.0002], ["Al", "4d", 0, 0.4002, 0], ["P", "2b", 0, 0.5, 0.7497], ["P", "4d", 0, 0.0999, 0.7497], ["P", "4d", 0, 0.3, 0.7502]], "relaxed_in": "r²SCAN", "starting_structure": "a guess, made by putting other elements into another crystal's structure, and relaxing or resizing it with learned potentials"}, "ground_state": {"method": "r²SCAN", "program": "our DFT code", "energy_above_hull_meV_per_atom": 2, "magnetic_order": "none"}, "notes_on_the_results": {"notes": ["Aligned by the mean electrostatic potential, HSE06's valence-band top lies 0.31 eV below r²SCAN's, and its conduction-band bottom 0.05 eV above r²SCAN's, whose gap is 1.91 eV with the supercell's settings. Unless it is said below, a deep level stays put while those edges move, so its depth changes by that edge's shift.", "The level (+3/+1) takes more than one electron at once, but there the charge +2 lies 0.03 eV higher, so near that a negative U isn't shown. The level (+1/−1) takes more than one electron at once, but there the charge 0 lies 0.01 eV higher, so near that a negative U isn't shown.", "At a charge of +3, its 2 nearest Ga (at first 2.37 Å away) move about 0.55 Å outwards, and its 2 nearest Al (at first 2.37 Å away) move about 0.55 Å outwards. At a charge of +1, its 2 nearest Ga (at first 2.37 Å away) move by under 0.05 Å on average, and its 2 nearest Al (at first 2.37 Å away) move about 0.05 Å inwards. At a charge of −1, its 2 nearest Ga (at first 2.37 Å away) move about 0.35 Å inwards, and its 2 nearest Al (at first 2.37 Å away) move about 0.3 Å inwards.", "At a charge of −3 it or the atoms near it can rearrange, but the best such structure that was found misses being stable by 0.65 eV where it comes nearest: one Al atom nearby moves 1.1 Å towards the site, and then has 2 Ga at 2.66 to 2.71 Å, 3 P at 2.67 to 2.77 Å and 1 Al at 2.68 Å.", "These energies put the crystal 2 meV per atom above its competing phases of other formulas, which is within the functional's error, so it is taken as level with them, which narrows the chemical potentials' range or fixes them.", "At a charge of −1 the defect can capture a hole from the valence-band top, which frees 1.61 eV. The atoms then move, by 4.0 amu^½ Å in mass-weighted distance, and give 0.46 eV to phonons, so the emission peaks at 1.15 eV. Of that relaxation, 0.05 eV is the correction for the cell's size, mostly for the ions' polarisation beyond it. The motion and its forces are only those within the cell. By the forces that set off that motion, the phonons' mean energy is 23 meV, and so the Huang–Rhys factor is 20. That makes the band 0.24 eV wide at half its height in the cold, and 0.38 eV at 300 K. The two states' parabolas cross 0.71 eV up, which is the classical barrier to capture without light. Any error in HSE06's gap passes into these energies. This capture is at the level (0/−1), 1.61 eV above the valence-band top and 0.66 eV below the conduction-band bottom. That isn't among the levels above, since the state at a charge of 0 misses being stable by 0.01 eV where it comes nearest. In that state, with one unpaired electron and 44% of the atoms' spin on two Ga, its 2 nearest Ga (at first 2.37 Å away) move about 0.2 Å inwards, and its 2 nearest Al (at first 2.37 Å away) move about 0.25 Å inwards. Stiff modes rule the phonons' mean energy, so the Huang–Rhys factor is a lower bound. In our tests in GaN, this method's emission peaks were 0.15 to 0.9 eV too low.", "The size correction reaches 2.1 eV, so the energy at a charge of −3 is less sure. Only the nearest neighbours are listed, so longer bonds may be left out."]}, "run_times": {"this_property": ["Our DFT code, r²SCAN single point (10 atoms, 48 k-points): 7 s on 4 vCPUs (AMD EPYC).", "Our DFT code, HSE06 single point with band energies (10 atoms, 64 k-points, bands at 2 k-points): 63 s on 16 vCPUs (AMD EPYC).", "Our DFT code, r²SCAN single point with band energies (10 atoms, 144 k-points, bands at 4 k-points): 11 s on 4 vCPUs (AMD EPYC).", "Our DFT code, r²SCAN DFPT Γ-point phonons, permittivity and Born charges with their ground state (10 atoms, 80 k-points, further k-points of its own for the field's response): 35 s on 16 vCPUs (AMD EPYC).", "pydefect, finite-size charge corrections, 25 runs: 2 to 4 s each on 4 vCPUs (AMD EPYC), summing to 64 s.", "Its runs, timed or not, include those on the perfect crystal, and any on an element, but not those behind its hull of competing phases."]}}